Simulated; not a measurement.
{"step": "SiF3N(CH3)2* → SiF2N(CH3)2* + F*", "face": "tetragonal WSi₂(112)", "about": "Part of a network of reactions for the thermal atomic layer deposition of WSi2 on itself. The slab was cut from the crystal at rev-vdW-DF2's lattice (a = 3.226, c = 7.858 Å), and is 8.4 Å thick, with its lowest 57% of atoms held and Si outermost. In rev-vdW-DF2 it had the lowest surface energy of 19 endings of 9 low-index faces that aren't polar, each in its smallest cell, at chemical potentials midway between those of the film's equilibria with its two neighbouring solids. In rev-vdW-DF2's tests of this slab with Cl, CO and an adatom, a finer k-mesh than the energies' moved an energy of adsorption by up to 0.005 eV (0.3%), a wider cell (where the site was the same) by 0.04 eV (2.4%), and more held layers by 0.09 eV (5.5%), where the percentages are of those energies' mean size. Its outer atoms shift off their symmetric places, in patterns that lie within 0.02 eV a cell of one another. The film is taken to be this form of the crystal, though it may grow in another, or be amorphous.", "method": "Plane-wave PAW DFT in our DFT code. rev-vdW-DF2 made the structures and vibrations, from starts that learned potentials proposed, and r²SCAN+rVV10, optB88-vdW and RPBE are single points on those structures. optB88-vdW is close kin to rev-vdW-DF2, so their agreement shows little, and RPBE has no dispersion, so it binds large fragments too weakly. A star marks what is adsorbed. Each fragment is alone in its cell on a clean face, where a film that grows is crowded and rough. Energies are electronic, with no zero-point energy unless they say so. The slab is W24Si60, with its lowest 48 atoms held, in a cell of 1.24 nm² by 25 Å, with a dipole correction. Its k-mesh is 2×2 shifted for structures and 3×3 for energies, which are extrapolated from a Gaussian smearing of 0.2 eV. Each energy had a search for lower electronic states. rev-vdW-DF2's also tested for a magnet, and the other methods have spin only where it found one. Wavenumbers are with the slab held still, so by the reduced mass the stretch of a bond to one of its atoms is too low, by up to about half where that atom is much the lighter. Reactants and products are each at their lowest found, and apart, from runs that aren't among those timed here. For a metal complex that any cycle doses, a whole silane, H2, O2, O3 and N2O, that is only among the forms in which it lands from the gas. Free molecules and solids were relaxed in rev-vdW-DF2 too, in cells and meshes of their own, and each method has one cutoff for them and the slab. Atoms count as bonded within 1.22 times the sum of their covalent radii plus 0.1 Å, and hollows of different stacking aren't told apart.", "search": "The learned potential PET-MAD began 18 scans and 40 guesses with the bonds half made, and refined the lowest, which it also tried at 24 other places. Another learned potential climbed from 32 copies of the lowest tops. DFT tried 3 of the lowest paths, and a lower one may exist. Moves between sites and conformers are taken to be faster than the step. One calculator jumped between all these structures, which is the likely cause of any warning on its trajectory's energy.", "known_errors": ["Against 15 barriers of small molecules on Ru, Rh, Ir and NiAl, derived from measurements (three are those of functionals that match molecular beams, one of them RPBE), the mean absolute error was 0.41 eV (46% of the mean size) in rev-vdW-DF2, 0.50 (55%) in r²SCAN+rVV10, 0.35 (39%) in optB88-vdW and 0.16 (18%) in RPBE. On average rev-vdW-DF2 put the 7 from the gas 0.56 eV (77%) too low, the 5 splittings on the surface 0.29 eV (31%) too low and the 3 recombinations 0.28 eV (22%) too high. In rev-vdW-DF2, 29 differences between them of over 0.2 eV (0.87 on average) were 58% off, and 86% had the right sign. So rev-vdW-DF2 missed our pass mark (0.2 eV and 25%, with differences under 50% off and 85% right in sign). RPBE met it. Trends between faces are barely tested. No measured case had a halogen, a precursor or a large ligand, or was on Mo or a silicide.", "A random 162 steps were searched again on PET-MAD alone, about three times as hard and from another seed. In rev-vdW-DF2 its top was over 0.1 eV lower (about 14% of a typical barrier) in 24, and that much higher in 11. Only 10 of the lower ones were converged saddles that lead to the products, and those were at most 0.5 eV lower.", "As a test of the program alone, VASP made r²SCAN+rVV10 single points on the same structures for 1099 steps of smaller fragments without spin. Its barriers differed from our DFT code's by a mean 0.004 eV (0.6% of their mean size), and by at most 0.03."], "outcome": "The top is a saddle that was converged on DFT's forces, with a negative curvature along its mode. DFT relaxations from its two sides gave the structures before and after it. Those could stop at 0.05 eV/Å, so either may be a shelf and no true minimum.", "top_above_the_reactants_eV": {"rev-vdW-DF2": 0.49, "r²SCAN+rVV10": 0.56, "optB88-vdW": 0.54, "RPBE": 0.74, "range": "0.25 eV, 43% of their mean size (0.07 eV without RPBE)"}, "top_above_the_free_molecule_eV": {"rev-vdW-DF2": -0.35, "r²SCAN+rVV10": -0.45, "optB88-vdW": -0.36, "RPBE": 0.95, "range": "1.40 eV, 265% of their mean size (0.10 eV without RPBE)", "signs": "differ, but only by RPBE's"}, "reaction_energy_eV": {"rev-vdW-DF2": -1.18, "r²SCAN+rVV10": -1.28, "optB88-vdW": -1.11, "RPBE": -1.06, "range": "0.22 eV, 19% of their mean size (0.17 eV without RPBE)", "signs": "agree"}, "rates": {"about": "By transition-state theory, at kT/h over the highest in free energy of the top and the two sides, with no tunnelling, diffusion or count of equivalent paths. Where two fragments meet, a constant is per site, and is to be multiplied by both coverages. The adsorbate's atoms vibrate harmonically on a rigid slab, with imaginary modes and those under 50 cm⁻¹ raised to that, which understates the entropy of what is loosely bound.", "°C": [200, 300, 400], "forward": {"rev-vdW-DF2_zero_point_change_to_the_top_eV": -0.03, "rev-vdW-DF2_prefactor_over_the_top_at_300_°C_per_s": "4.8e+11", "log10_rate_constant_per_s": {"rev-vdW-DF2": [6.8, 7.6, 8.3], "r²SCAN+rVV10": [6.0, 7.0, 7.7], "optB88-vdW": [6.2, 7.2, 7.9], "RPBE": [4.1, 5.4, 6.4], "range": [2.7, 2.2, 1.9], "range_without_RPBE": [0.8, 0.6, 0.6]}}, "backward": {"rev-vdW-DF2_zero_point_change_to_the_top_eV": -0.01, "rev-vdW-DF2_prefactor_over_the_top_at_300_°C_per_s": "2.6e+12", "log10_rate_constant_per_s": {"rev-vdW-DF2": [-5.3, -2.2, 0.0], "r²SCAN+rVV10": [-7.1, -3.7, -1.3], "optB88-vdW": [-5.1, -2.0, 0.1], "RPBE": [-6.8, -3.4, -1.0], "range": [2.0, 1.7, 1.4], "range_without_RPBE": [2.0, 1.7, 1.4]}}, "from_the_gas": {"about": "Of an ideal gas that is trapped at every collision, and then either leaves or takes this step, on 15 sites a nm².", "collisions_per_site_and_s_at_10_Pa": [7100.0, 6500.0, 6000.0], "log10_chance_per_collision": {"rev-vdW-DF2": [-2.8, -3.3, -3.6], "r²SCAN+rVV10": [-1.8, -2.5, -2.9], "optB88-vdW": [-2.8, -3.3, -3.6], "RPBE": [-16.7, -14.7, -13.4], "range": [14.9, 12.2, 10.5], "range_without_RPBE": [1.0, 0.8, 0.7]}}}, "in_rev-vdW-DF2": {"apart": {"SiF3N(CH3)2*": "N to 1 Si", "SiF2N(CH3)2*": "N to 1 Si; Si to 1 Si and 1 W", "F*": "F to 1 Si"}, "along_the_path": {"before": {"eV_against_the_top_on_the_structures_mesh": -0.03, "parting_Si10–F13_Å": 1.65, "bonded": "N to 1 Si; Si to 1 Si"}, "top": {"eV_against_the_top_on_the_structures_mesh": 0.0, "parting_Si10–F13_Å": 1.74, "bonded": "N to 1 Si; Si to 2 Si and 1 W"}, "after": {"eV_against_the_top_on_the_structures_mesh": -0.5, "parting_Si10–F13_Å": 3.02, "bonded": "N to 1 Si; Si to 2 Si and 1 W; F to 1 Si"}}, "at_the_top": {"bonds_to_the_slab_Å": {"N5–Si(s)": [1.94], "Si10–W(s)": [2.81], "Si10–Si(s)": [2.83, 2.92]}, "own_bonds_Å": {"C1–N5": 1.5, "N5–C6": 1.49, "N5–Si10": 1.92, "Si10–F11": 1.68, "Si10–F12": 1.63, "Si10–F13": 1.74}, "bader_charge_e": -0.8, "bader_charges_e": {"C1": 0.28, "N5": -1.49, "C6": 0.28, "Si10": 2.51, "F11": -0.87, "F12": -0.84, "F13": -0.86}, "work_function_eV": {"clean": 4.63, "with_it": 4.52}, "d_band_centre_of_the_bonded_atoms_when_clean_eV": -0.31, "largest_move_of_a_slab_atom_Å": 0.19, "wavenumbers_cm-1": "26 58 81 86 128 150 171 183 201 231 268 317 353 357 391 432 456 516 525 699 790 876 995 1076 1096 1149 1202 1386 1415 1424 1429 1444 1451 2942 2947 3012 3015 3054 3070", "structure_Å": "C1 0.00 0.00 2.69; H2 0.42 -0.92 2.27; H3 -0.26 -0.18 3.74; H4 0.75 0.80 2.63; N5 -1.22 0.43 1.94; C6 -1.68 1.72 2.55; H7 -0.85 2.44 2.51; H8 -2.53 2.12 1.99; H9 -1.98 1.54 3.59; Si10 -2.58 -0.90 1.67; F11 -3.84 0.20 1.82; F12 -3.01 -1.59 3.09; F13 -1.34 -2.12 1.56; Si(s) -0.85 0.63 0.05; W(s) -2.76 -0.80 -1.12; Si(s) -4.10 -2.65 -0.10"}}, "notes": ["SiF3N(CH3)2* is taken as it lands from the gas, with no full bond from its Si to the slab. A form with one may be much lower, and may be the one in which it lands on another face.", "In RPBE the reactant lies above the free molecule at this structure, so that method's rates here mean little."], "doubts": ["Some of these results are doubtful; see the notes after them."], "notes_on_the_results": {"doubts": ["On a rigid slab the saddle has no imaginary mode, so its lowest one is left out of the rates."]}, "run_times": ["a search for a fragment's poses with the learned potential PET-MAD (97 atoms): 910 s on 16 vCPUs (Intel Xeon).", "a search for a step's saddles with the learned potential PET-MAD (97 atoms): 1,287 s on 16 vCPUs (AMD EPYC).", "rev-vdW-DF2 search for a saddle and its ends in our DFT code, with the learned potential PET-MAD choosing the steps (97 atoms): 1,000 s on 16 vCPUs (AMD EPYC).", "rev-vdW-DF2 relaxation of a slab in our DFT code (84 atoms): 26 s on 16 vCPUs (AMD EPYC).", "rev-vdW-DF2 single point on a slab in our DFT code, with a search for lower electronic states, 3 runs (84 to 97 atoms): 16 to 226 s each on 16 vCPUs (AMD EPYC).", "r²SCAN+rVV10 single point on a slab in our DFT code, with a search for lower electronic states, 2 runs (84 to 97 atoms): 82 to 291 s each on 16 vCPUs (AMD EPYC, Intel Xeon).", "optB88-vdW single point on a slab in our DFT code, with a search for lower electronic states, 2 runs (84 to 97 atoms): 29 to 118 s each on 16 vCPUs (AMD EPYC, Intel Xeon).", "RPBE single point on a slab in our DFT code, with a search for lower electronic states, 2 runs (84 to 97 atoms): 19 to 106 s each on 16 vCPUs (AMD EPYC, Intel Xeon).", "searches for saddles and their ends with a learned potential, and not DFT (97 atoms): 24 s on one shared H100.", "rev-vdW-DF2 force constants of an adsorbate by finite differences in our DFT code, 3 runs (97 atoms): 386 to 1,349 s each on 16 vCPUs (Intel Xeon)."]}